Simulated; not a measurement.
{"formula": "SiS2", "space_group": "Pna2_1", "property": "Bader charges", "method": {"name": "r²SCAN, with Bader's analysis of the density", "program": "our DFT code", "known_error": "In our tests on over 100 crystals, our DFT code's and VASP's mean charges of an element differed by 0.01 e in the median, and by about 0.3 e at most, in perchlorates, where our DFT code's match a calculation with all the electrons."}, "notes": ["A Bader charge is not an oxidation state: in a salt it's usually smaller, and in an alloy it also counts how the atoms share the space.", "Our own script averages the atoms' charges, and gives any maximum of the density on a bond between two like atoms of a non-metal or metalloid to those atoms.", "The remaining notes are on the crystal's structure and ground state.", "The gap in r²SCAN is typically 20 to 30% too narrow, by our tests."], "caution": "The crystal's structure or ground state is in some doubt; see the notes after the results.", "structure": {"cell": {"a": 5.886, "b": 7.792, "c": 5.796}, "sites": [["Si", "4a", 0.0685, 0.1247, 0], ["S", "4a", 0.0473, 0.1152, 0.3699], ["S", "4a", 0.0858, 0.6432, 0.385]], "relaxed_in": "r²SCAN", "starting_structure": "a calculated one from the Open Quantum Materials Database"}, "values": {"mean_charges_e": {"Si": 2.67, "S": -1.34}, "mean_basin_volumes_Å3": {"Si": 5.9, "S": 30.3}}, "ground_state": {"method": "r²SCAN", "program": "our DFT code", "energy_above_hull_meV_per_atom": 49, "magnetic_order": "none"}, "notes_on_the_results": {"notes": ["The remaining notes are on the crystal's structure and ground state.", "The crystal lies 49 meV per atom above another structure of this formula, one built by analogy with a form of GeS₂, in space group P2_1/c, whose strongest bonds, judged by their lengths, form layers.", "Another structure of this formula, a measured one (COD 1010272) in space group Ibam, whose strongest bonds, judged by their lengths, form chains, lies 48 meV per atom below the crystal."]}, "run_times": {"this_property": ["Our DFT code, r²SCAN single point with Bader charges (12 atoms, 150 k-points): 21 s on 4 vCPUs (AMD EPYC)."]}}